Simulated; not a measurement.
{"formula": "CaSiO3", "space_group": "P2_1/c", "property": "electronic permittivity and Born charges", "method": {"name": "HSE06 perturbation theory, with the ions held, on the structure from r²SCAN", "program": "dft", "known_error": "In our tests of HSE06 on 19 crystals without moments, the electronic permittivity was typically 2% from the measured one, and at worst 35% too low."}, "notes": ["The indices and the reflectance, at normal incidence, hold well below the gap and above the vibrations, and the polarisability is by Clausius and Mossotti's relation. A single permittivity is a mean over directions, and the single index and the reflectance follow from the mean electronic permittivity. The principal indices are listed lowest first, and the birefringence is their spread.", "Tensors have x along a and y in the plane of a and b, and a Born tensor is that of the atom at its site's listed position, with a row for each direction of the field. An element's sites are numbered in the structure's order.", "The structure's stability wasn't tested in HSE06.", "The remaining notes are on the crystal's structure and ground state.", "The gap in r²SCAN is typically 20 to 30% too narrow, by our tests."], "values": {"electronic_permittivity": 2.62, "refractive_index": 1.62, "principal_refractive_indices": [1.609, 1.624, 1.624], "birefringence": 0.015, "reflectance_below_the_gap": 0.056, "electronic_polarisability_Å3_per_formula_unit": 5.55, "electronic_permittivity_tensor": [[2.6, 0, 0.02], [0, 2.64, 0], [0.02, 0, 2.63]], "born_charges_e": [{"site": "Ca1", "mean": 2.36, "tensor": [[2.38, 0.01, 0.02], [0.01, 2.36, 0.01], [0.03, 0.01, 2.33]]}, {"site": "Ca2", "mean": 2.37, "tensor": [[2.29, -0.13, 0.03], [-0.11, 2.49, -0.03], [0.02, 0.05, 2.31]]}, {"site": "Ca3", "mean": 2.35, "tensor": [[2.28, 0.13, 0.04], [0.11, 2.4, 0.02], [0.02, -0.06, 2.35]]}, {"site": "Si1", "mean": 3.12, "tensor": [[2.93, -0.18, 0.05], [-0.15, 3.22, 0.03], [-0.05, 0.06, 3.21]]}, {"site": "Si2", "mean": 3.14, "tensor": [[2.96, 0.18, 0.04], [0.15, 3.24, -0.03], [-0.05, -0.06, 3.23]]}, {"site": "Si3", "mean": 3.1, "tensor": [[3.2, 0.01, 0.02], [0.02, 3.08, 0.01], [0.28, 0.01, 3.01]]}, {"site": "O1", "mean": -1.84, "tensor": [[-2.1, 0.11, -0.32], [0.17, -1.66, 0.16], [-0.25, 0.11, -1.77]]}, {"site": "O2", "mean": -1.85, "tensor": [[-2.07, -0.12, -0.34], [-0.17, -1.67, -0.16], [-0.26, -0.11, -1.79]]}, {"site": "O3", "mean": -1.77, "tensor": [[-1.2, 0.02, -0.02], [0.01, -1.74, 0.16], [0, 0.15, -2.38]]}, {"site": "O4", "mean": -1.82, "tensor": [[-1.23, -0.01, 0.02], [-0.01, -1.8, -0.16], [0.03, -0.15, -2.43]]}, {"site": "O5", "mean": -1.85, "tensor": [[-1.15, 0, -0.07], [0, -3.0, 0], [-0.08, 0, -1.39]]}, {"site": "O6", "mean": -1.79, "tensor": [[-1.78, 0, -0.28], [0, -1.52, -0.02], [-0.41, -0.02, -2.07]]}, {"site": "O7", "mean": -1.83, "tensor": [[-2.43, 0.01, 0.04], [0.01, -1.58, 0.01], [0.08, 0.01, -1.49]]}, {"site": "O8", "mean": -1.84, "tensor": [[-2.05, -0.48, 0.39], [-0.56, -1.92, 0.69], [0.32, 0.56, -1.56]]}, {"site": "O9", "mean": -1.83, "tensor": [[-2.04, 0.48, 0.38], [0.56, -1.91, -0.69], [0.32, -0.55, -1.56]]}]}, "measured": ["Measured: refractive index 1.63 (wollastonite, monoclinic, at 589 nm, mean index, natural mineral).", "Measured: size of the birefringence 0.015 (wollastonite, monoclinic, at 589 nm, mean value, natural mineral)."], "structure": {"cell": {"a": 7.075, "b": 7.32, "c": 15.417, "beta": 95.51}, "sites": [["Ca", "4e", 0.0289, 0.1246, 0.2527], ["Ca", "4e", 0.2601, 0.6266, 0.5998], ["Ca", "4e", 0.2632, 0.1218, 0.602], ["Si", "4e", 0.2306, 0.1584, 0.9075], ["Si", "4e", 0.2306, 0.5924, 0.9076], ["Si", "4e", 0.4434, 0.6238, 0.3015], ["O", "4e", 0.0346, 0.6392, 0.8494], ["O", "4e", 0.0358, 0.1124, 0.8479], ["O", "4e", 0.2337, 0.1223, 0.0092], ["O", "4e", 0.2369, 0.6278, 0.0099], ["O", "4e", 0.2725, 0.1242, 0.39], ["O", "4e", 0.2997, 0.6238, 0.2144], ["O", "4e", 0.3299, 0.1253, 0.201], ["O", "4e", 0.4063, 0.6967, 0.8644], ["O", "4e", 0.4076, 0.0556, 0.8642]], "relaxed_in": "r²SCAN", "starting_structure": "a measured one from the Crystallography Open Database"}, "ground_state": {"method": "r²SCAN", "program": "dft", "energy_above_hull_meV_per_atom": 0, "magnetic_order": "none"}, "run_times": {"this_property": ["HSE06 single point (60 atoms, 4 k-points): 30 s on 16 vCPUs (AMD EPYC).", "HSE06 DFPT permittivity and Born charges with their ground state (60 atoms, 4 k-points, further k-points of its own for the field's response): 2.1 min on 32 vCPUs (AMD EPYC).", "Together these used 77 vCPU-minutes."]}}